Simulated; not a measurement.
{"material": "amorphous Hf₀.₉Mg₀.₁O₁.₉ on GaN", "family": "amorphous insulators on GaN and silicon carbide", "design": {"channel": "GaN", "host": "Hf", "guest": "Mg", "share": 0.1, "nitrogen": 0}, "what": "one periodic stack of amorphous Hf₀.₉Mg₀.₁O₁.₉ and GaN(0001), with two interfaces", "formula": "Ga120Hf33Mg4H18N120O79", "method": "Quenched from the melt with the learned potential PET-MAD, and partly relaxed in r²SCAN with the channel's inner planes held. The barriers use this stack's line-up, HSE06 edges for the channel, and dielectric-dependent PBE0 edges for the vibrating glass. The channel is two mirrored halves, whose backs are capped with hydrogen and face each other across a gap.", "check_against_measurements": {"summary": "Barriers for holes were compared with 18 photoemission values from three groups, mostly of simple oxides on GaN. A change of insulator within one group's values was 0.63 eV off, against 1.03 eV for predicting no change, but among the metal oxides alone it was hardly better than predicting no change. Barriers for electrons failed the same check (1.6 eV off, no better than no change), and oxynitrides, the interface's own dipole and the other properties are unchecked.", "properties": {"barrier for holes": {"bar": "missed, with an error in a change of 0.63 eV, where 0.5 was allowed and predicting no change gives 1.03", "least_change_taken_as_resolved": "0.65 eV"}}, "failed": {"barrier for electrons": "an error in a change of 1.63 eV, against a bar of 0.50 and 1.60 for predicting no change"}}, "known_limit": "Against 12 measured cases on GaN and SiC, ten of this method's conduction edges were within about 0.8 eV, as often high as low. MgO's was about 3 eV too low, and that of an oxide of Al and Ti 1.5 eV too high. So a change in the barrier for electrons between insulators was no better than predicting none.", "caveats": ["By our own rule, a cell is partly crystallised if its cations' strongest Bragg peak is over half a perfect crystal's. Glassy ones have 0.15 to 0.4 of it, and some lie between.", "The hybrid's gaps of these glasses can miss those of real films by about 2 eV either way. Silica's is 9.9 eV against a measured 8.9 (Afanas'ev and Stesmans, 2000), and MgO's barriers on GaN are 2.3 eV for holes and 0.1 for electrons, against a measured 1.2 and 2.8 (Supardan and colleagues, 2019)."], "against_photoemission": "This very pair wasn't compared. In the check's HfO₂ on GaN, the barrier for holes is 0.31 eV above the median of 2 series of measurements (whose values span 1.3 eV). This design may miss by another amount.", "quench_ps": 13.8, "partly_crystallised": false, "strongest_bragg_peak_of_the_cations": 0.468, "barriers_ev": {"electrons": 1.687, "holes": 1.15}, "r2scan_gap_at_one_k_point_ev": 2.312, "largest_force_left_ev_angstrom": 0.046, "structure_from_learned_potential": {"lattice_angstrom": [[9.567, 5.524, 0.0], [-9.567, 5.524, 0.0], [0.0, 0.0, 44.34]], "sites_fractional": [["Ga", 0.9979, 0.5013, 0.6313], ["Ga", 0.1667, 0.8349, 0.6336], ["Ga", 0.9993, 0.0014, 0.6323], ["Ga", 0.1598, 0.3298, 0.6327], ["Ga", 0.3269, 0.6615, 0.6338], ["Ga", 0.3348, 0.1745, 0.6343], ["Ga", 0.4983, 0.5015, 0.6335], ["Ga", 0.6649, 0.8345, 0.6306], ["Ga", 0.4946, 0.9971, 0.6345], ["Ga", 0.6621, 0.3372, 0.6289], ["Ga", 0.8313, 0.6686, 0.6329], ["Ga", 0.8293, 0.1669, 0.6299], ["N", 0.1651, 0.6684, 0.6184], ["N", 0.3314, 0.0046, 0.6197], ["N", 0.1654, 0.1663, 0.6185], ["N", 0.3294, 0.4973, 0.6192], ["N", 0.4945, 0.8299, 0.6187], ["N", 0.4962, 0.337, 0.6172], ["N", 0.6642, 0.6669, 0.618], ["N", 0.833, 0.0016, 0.6177], ["N", 0.66, 0.165, 0.6182], ["N", 0.8328, 0.5036, 0.6174], ["N", 0.0009, 0.8356, 0.6185], ["N", 0.9962, 0.3332, 0.6171], ["Ga", 0.167, 0.6674, 0.5743], ["Ga", 0.3331, 0.001, 0.5751], ["Ga", 0.167, 0.1667, 0.5745], ["Ga", 0.3332, 0.4999, 0.5748], ["Ga", 0.4987, 0.8327, 0.5745], ["Ga", 0.4984, 0.3337, 0.5737], ["Ga", 0.6663, 0.666, 0.5742], ["Ga", 0.8338, 1.0, 0.5736], ["Ga", 0.665, 0.1656, 0.5739], ["Ga", 0.8339, 0.5013, 0.5737], ["Ga", 0.0005, 0.8336, 0.5745], ["Ga", 0.0002, 0.3335, 0.5736], ["N", 0.0, 0.5, 0.5598], ["N", 0.1667, 0.8333, 0.5598], ["N", 0.0, 0.0, 0.5598], ["N", 0.1667, 0.3333, 0.5598], ["N", 0.3333, 0.6667, 0.5598], ["N", 0.3333, 0.1667, 0.5598], ["N", 0.5, 0.5, 0.5598], ["N", 0.6667, 0.8333, 0.5598], ["N", 0.5, 0.0, 0.5598], ["N", 0.6667, 0.3333, 0.5598], ["N", 0.8333, 0.6667, 0.5598], ["N", 0.8333, 0.1667, 0.5598], ["Ga", 0.0, 0.5, 0.5156], ["Ga", 0.1667, 0.8333, 0.5156], ["Ga", 0.0, 0.0, 0.5156], ["Ga", 0.1667, 0.3333, 0.5156], ["Ga", 0.3333, 0.6667, 0.5156], ["Ga", 0.3333, 0.1667, 0.5156], ["Ga", 0.5, 0.5, 0.5156], ["Ga", 0.6667, 0.8333, 0.5156], ["Ga", 0.5, 0.0, 0.5156], ["Ga", 0.6667, 0.3333, 0.5156], ["Ga", 0.8333, 0.6667, 0.5156], ["Ga", 0.8333, 0.1667, 0.5156], ["N", 0.1667, 0.6667, 0.5012], ["N", 0.3333, 1.0, 0.5012], ["N", 0.1667, 0.1667, 0.5012], ["N", 0.3333, 0.5, 0.5012], ["N", 0.5, 0.8333, 0.5012], ["N", 0.5, 0.3333, 0.5012], ["N", 0.6667, 0.6667, 0.5012], ["N", 0.8333, 1.0, 0.5012], ["N", 0.6667, 0.1667, 0.5012], ["N", 0.8333, 0.5, 0.5012], ["N", 0.0, 0.8333, 0.5012], ["N", 1.0, 0.3333, 0.5012], ["Ga", 0.1667, 0.6667, 0.4571], ["Ga", 0.3333, 1.0, 0.4571], ["Ga", 0.1667, 0.1667, 0.4571], ["Ga", 0.3333, 0.5, 0.4571], ["Ga", 0.5, 0.8333, 0.4571], ["Ga", 0.5, 0.3333, 0.4571], ["Ga", 0.6667, 0.6667, 0.4571], ["Ga", 0.8333, 1.0, 0.4571], ["Ga", 0.6667, 0.1667, 0.4571], ["Ga", 0.8333, 0.5, 0.4571], ["Ga", 0.0, 0.8333, 0.4571], ["Ga", 1.0, 0.3333, 0.4571], ["N", 0.0, 0.5, 0.4426], ["N", 0.1667, 0.8333, 0.4426], ["N", 0.0, 0.0, 0.4426], ["N", 0.1667, 0.3333, 0.4426], ["N", 0.3333, 0.6667, 0.4426], ["N", 0.3333, 0.1667, 0.4426], ["N", 0.5, 0.5, 0.4426], ["N", 0.6667, 0.8333, 0.4426], ["N", 0.5, 0.0, 0.4426], ["N", 0.6667, 0.3333, 0.4426], ["N", 0.8333, 0.6667, 0.4426], ["N", 0.8333, 0.1667, 0.4426], ["Ga", 0.0, 0.5, 0.3985], ["Ga", 0.1667, 0.8333, 0.3985], ["Ga", 0.0, 0.0, 0.3985], ["Ga", 0.1667, 0.3333, 0.3985], ["Ga", 0.3333, 0.6667, 0.3985], ["Ga", 0.3333, 0.1667, 0.3985], ["Ga", 0.5, 0.5, 0.3985], ["Ga", 0.6667, 0.8333, 0.3985], ["Ga", 0.5, 0.0, 0.3985], ["Ga", 0.6667, 0.3333, 0.3985], ["Ga", 0.8333, 0.6667, 0.3985], ["Ga", 0.8333, 0.1667, 0.3985], ["N", 0.1667, 0.6667, 0.384], ["N", 0.3333, 1.0, 0.384], ["N", 0.1667, 0.1667, 0.384], ["N", 0.3333, 0.5, 0.384], ["N", 0.5, 0.8333, 0.384], ["N", 0.5, 0.3333, 0.384], ["N", 0.6667, 0.6667, 0.384], ["N", 0.8333, 1.0, 0.384], ["N", 0.6667, 0.1667, 0.384], ["N", 0.8333, 0.5, 0.384], ["N", 0.0, 0.8333, 0.384], ["N", 1.0, 0.3333, 0.384], ["H", 0.3333, 1.0, 0.361], ["H", 0.1667, 0.1667, 0.361], ["H", 0.3333, 0.5, 0.361], ["H", 0.5, 0.8333, 0.361], ["H", 0.6667, 0.6667, 0.361], ["H", 0.6667, 0.1667, 0.361], ["H", 0.8333, 0.5, 0.361], ["H", 0.0, 0.8333, 0.361], ["H", 1.0, 0.3333, 0.361], ["Ga", 0.0064, 0.5027, 0.9987], ["Ga", 0.1696, 0.8332, 0.0022], ["Ga", 0.0039, 0.9985, 0.0005], ["Ga", 0.1693, 0.334, 0.9989], ["Ga", 0.3382, 0.6674, 0.0018], ["Ga", 0.3395, 0.1686, 0.0008], ["Ga", 0.5021, 0.5012, 0.9991], ["Ga", 0.6689, 0.8347, 0.0022], ["Ga", 0.5027, 0.0008, 0.0001], ["Ga", 0.675, 0.3378, 0.9997], ["Ga", 0.8382, 0.669, 0.9996], ["Ga", 0.8386, 0.1663, 0.9983], ["N", 0.1704, 0.666, 0.015], ["N", 0.336, 0.0014, 0.0152], ["N", 0.1699, 0.1671, 0.0137], ["N", 0.335, 0.4987, 0.0147], ["N", 0.5027, 0.8355, 0.0154], ["N", 0.5071, 0.3374, 0.0142], ["N", 0.6691, 0.6662, 0.0141], ["N", 0.8381, 0.0012, 0.0146], ["N", 0.6734, 0.1691, 0.0136], ["N", 0.8401, 0.5023, 0.0141], ["N", 0.0026, 0.8337, 0.0153], ["N", 0.0029, 0.3344, 0.0134], ["Ga", 0.1666, 0.6658, 0.0588], ["Ga", 0.3339, 0.0004, 0.0589], ["Ga", 0.1671, 0.1669, 0.0582], ["Ga", 0.3334, 0.4993, 0.0585], ["Ga", 0.5002, 0.834, 0.0591], ["Ga", 0.5015, 0.3344, 0.0583], ["Ga", 0.6669, 0.666, 0.0583], ["Ga", 0.8343, 0.0009, 0.0586], ["Ga", 0.6681, 0.1673, 0.0579], ["Ga", 0.8345, 0.5002, 0.0582], ["Ga", 0.9999, 0.8332, 0.0589], ["Ga", 0.0003, 0.3336, 0.0578], ["N", 0.0, 0.5, 0.073], ["N", 0.1667, 0.8333, 0.073], ["N", 0.0, 0.0, 0.073], ["N", 0.1667, 0.3333, 0.073], ["N", 0.3333, 0.6667, 0.073], ["N", 0.3333, 0.1667, 0.073], ["N", 0.5, 0.5, 0.073], ["N", 0.6667, 0.8333, 0.073], ["N", 0.5, 0.0, 0.073], ["N", 0.6667, 0.3333, 0.073], ["N", 0.8333, 0.6667, 0.073], ["N", 0.8333, 0.1667, 0.073], ["Ga", 0.0, 0.5, 0.1171], ["Ga", 0.1667, 0.8333, 0.1171], ["Ga", 0.0, 0.0, 0.1171], ["Ga", 0.1667, 0.3333, 0.1171], ["Ga", 0.3333, 0.6667, 0.1171], ["Ga", 0.3333, 0.1667, 0.1171], ["Ga", 0.5, 0.5, 0.1171], ["Ga", 0.6667, 0.8333, 0.1171], ["Ga", 0.5, 0.0, 0.1171], ["Ga", 0.6667, 0.3333, 0.1171], ["Ga", 0.8333, 0.6667, 0.1171], ["Ga", 0.8333, 0.1667, 0.1171], ["N", 0.1667, 0.6667, 0.1316], ["N", 0.3333, 1.0, 0.1316], ["N", 0.1667, 0.1667, 0.1316], ["N", 0.3333, 0.5, 0.1316], ["N", 0.5, 0.8333, 0.1316], ["N", 0.5, 0.3333, 0.1316], ["N", 0.6667, 0.6667, 0.1316], ["N", 0.8333, 1.0, 0.1316], ["N", 0.6667, 0.1667, 0.1316], ["N", 0.8333, 0.5, 0.1316], ["N", 0.0, 0.8333, 0.1316], ["N", 1.0, 0.3333, 0.1316], ["Ga", 0.1667, 0.6667, 0.1757], ["Ga", 0.3333, 1.0, 0.1757], ["Ga", 0.1667, 0.1667, 0.1757], ["Ga", 0.3333, 0.5, 0.1757], ["Ga", 0.5, 0.8333, 0.1757], ["Ga", 0.5, 0.3333, 0.1757], ["Ga", 0.6667, 0.6667, 0.1757], ["Ga", 0.8333, 1.0, 0.1757], ["Ga", 0.6667, 0.1667, 0.1757], ["Ga", 0.8333, 0.5, 0.1757], ["Ga", 0.0, 0.8333, 0.1757], ["Ga", 1.0, 0.3333, 0.1757], ["N", 0.0, 0.5, 0.1902], ["N", 0.1667, 0.8333, 0.1902], ["N", 0.0, 0.0, 0.1902], ["N", 0.1667, 0.3333, 0.1902], ["N", 0.3333, 0.6667, 0.1902], ["N", 0.3333, 0.1667, 0.1902], ["N", 0.5, 0.5, 0.1902], ["N", 0.6667, 0.8333, 0.1902], ["N", 0.5, 0.0, 0.1902], ["N", 0.6667, 0.3333, 0.1902], ["N", 0.8333, 0.6667, 0.1902], ["N", 0.8333, 0.1667, 0.1902], ["Ga", 0.0, 0.5, 0.2343], ["Ga", 0.1667, 0.8333, 0.2343], ["Ga", 0.0, 0.0, 0.2343], ["Ga", 0.1667, 0.3333, 0.2343], ["Ga", 0.3333, 0.6667, 0.2343], ["Ga", 0.3333, 0.1667, 0.2343], ["Ga", 0.5, 0.5, 0.2343], ["Ga", 0.6667, 0.8333, 0.2343], ["Ga", 0.5, 0.0, 0.2343], ["Ga", 0.6667, 0.3333, 0.2343], ["Ga", 0.8333, 0.6667, 0.2343], ["Ga", 0.8333, 0.1667, 0.2343], ["N", 0.1667, 0.6667, 0.2487], ["N", 0.3333, 1.0, 0.2487], ["N", 0.1667, 0.1667, 0.2487], ["N", 0.3333, 0.5, 0.2487], ["N", 0.5, 0.8333, 0.2487], ["N", 0.5, 0.3333, 0.2487], ["N", 0.6667, 0.6667, 0.2487], ["N", 0.8333, 1.0, 0.2487], ["N", 0.6667, 0.1667, 0.2487], ["N", 0.8333, 0.5, 0.2487], ["N", 0.0, 0.8333, 0.2487], ["N", 1.0, 0.3333, 0.2487], ["H", 0.3333, 1.0, 0.2717], ["H", 0.1667, 0.1667, 0.2717], ["H", 0.3333, 0.5, 0.2717], ["H", 0.5, 0.8333, 0.2717], ["H", 0.6667, 0.6667, 0.2717], ["H", 0.6667, 0.1667, 0.2717], ["H", 0.8333, 0.5, 0.2717], ["H", 0.0, 0.8333, 0.2717], ["H", 1.0, 0.3333, 0.2717], ["O", 0.6886, 0.808, 0.9054], ["Mg", 0.5561, 0.4183, 0.8739], ["Hf", 0.8095, 0.324, 0.6927], ["Hf", 0.1032, 0.9081, 0.9275], ["Hf", 0.1359, 0.4612, 0.7047], ["O", 0.7982, 0.8322, 0.7219], ["O", 0.1639, 0.8188, 0.9609], ["O", 0.1427, 0.0107, 0.7254], ["O", 0.0011, 0.134, 0.7259], ["O", 0.7444, 0.0031, 0.7924], ["O", 0.667, 0.8397, 0.9603], ["O", 0.9501, 0.7536, 0.8469], ["O", 0.11, 0.5711, 0.7944], ["O", 0.4814, 0.3027, 0.9091], ["O", 0.5014, 0.0211, 0.9598], ["Hf", 0.103, 0.7023, 0.7628], ["O", 0.5164, 0.5203, 0.6756], ["O", 0.7439, 0.3198, 0.7951], ["Hf", 0.8378, 0.9715, 0.9335], ["O", 0.2558, 0.8131, 0.8519], ["O", 0.6378, 0.5554, 0.7268], ["O", 0.1699, 0.8807, 0.7891], ["O", 0.4013, 0.6334, 0.8401], ["Hf", 0.5286, 0.181, 0.9358], ["Hf", 0.5693, 0.8934, 0.7628], ["O", 0.3521, 0.227, 0.675], ["O", 0.1361, 0.1165, 0.7842], ["O", 0.9668, 0.2587, 0.7851], ["O", 0.3815, 0.2355, 0.7328], ["Hf", 0.8475, 0.5287, 0.9298], ["Hf", 0.3305, 0.8104, 0.7011], ["O", 0.123, 0.2933, 0.8408], ["O", 0.1816, 0.0738, 0.8439], ["Hf", 0.7406, 0.995, 0.8357], ["O", 0.6889, 0.3479, 0.9566], ["O", 0.3949, 0.7854, 0.7857], ["Hf", 0.9926, 0.3693, 0.8234], ["O", 0.8675, 0.1562, 0.9568], ["Hf", 0.2177, 0.7006, 0.9312], ["O", 0.2948, 0.8945, 0.7387], ["Hf", 0.2806, 0.2677, 0.816], ["O", 0.9106, 0.6356, 0.787], ["Hf", 0.7841, 0.6905, 0.7608], ["O", 0.5474, 0.999, 0.8398], ["O", 0.9178, 0.1291, 0.9026], ["Mg", 0.7615, 0.2372, 0.7568], ["Hf", 0.2737, 0.4745, 0.8706], ["O", 0.6482, 0.5298, 0.7873], ["Hf", 0.1995, 0.208, 0.7053], ["O", 0.7456, 0.0528, 0.7363], ["Hf", 0.015, 0.3306, 0.9272], ["O", 0.4273, 0.521, 0.9031], ["O", 0.3662, 0.4473, 0.7954], ["Hf", 0.5412, 0.6092, 0.8113], ["O", 0.1302, 0.3081, 0.6735], ["O", 0.8499, 0.6632, 0.9588], ["O", 0.9022, 0.8814, 0.7836], ["O", 0.4946, 0.7822, 0.7219], ["Hf", 0.332, 0.3248, 0.9302], ["O", 0.9501, 0.9039, 0.8997], ["O", 0.38, 0.375, 0.8533], ["O", 0.9196, 0.9893, 0.8448], ["Hf", 0.56, 0.16, 0.812], ["Hf", 0.2875, 0.0557, 0.7584], ["O", 0.9938, 0.9709, 0.958], ["Hf", 0.4236, 0.9262, 0.8809], ["O", 0.6817, 0.85, 0.6725], ["O", 0.3524, 0.6808, 0.9597], ["O", 0.1738, 0.6347, 0.7277], ["O", 0.1434, 0.5323, 0.8499], ["Hf", 0.5418, 0.3643, 0.7055], ["O", 0.4132, 0.7705, 0.905], ["Mg", 0.0465, 0.6486, 0.8655], ["O", 0.2831, 0.9129, 0.9106], ["Hf", 0.7689, 0.4934, 0.8177], ["O", 0.6727, 0.3066, 0.7252], ["O", 0.1706, 0.3305, 0.957], ["O", 0.8051, 0.1562, 0.6728], ["O", 0.1603, 0.8244, 0.6766], ["Mg", 0.7461, 0.2746, 0.8737], ["Hf", 0.8309, 0.0177, 0.6995], ["O", 0.1675, 0.5257, 0.9078], ["O", 0.6621, 0.3547, 0.6704], ["O", 0.577, 0.1128, 0.897], ["Hf", 0.7829, 0.7454, 0.8719], ["O", 0.9598, 0.7134, 0.7344], ["Hf", 0.6, 0.6907, 0.7027], ["O", 0.8996, 0.4721, 0.8455], ["O", 0.1706, 0.307, 0.8997], ["O", 0.833, 0.203, 0.8452], ["O", 0.4616, 0.9589, 0.6746], ["O", 0.2917, 0.6353, 0.6755], ["Hf", 0.0024, 0.8341, 0.6979], ["O", 0.3648, 0.192, 0.9594], ["O", 0.6634, 0.791, 0.8425], ["O", 0.9987, 0.0062, 0.6754], ["Hf", 0.5119, 0.6856, 0.9323], ["O", 0.9836, 0.4725, 0.6726], ["O", 0.6621, 0.5696, 0.8432], ["Hf", 0.0417, 0.9143, 0.8176], ["O", 0.3955, 0.1756, 0.7986], ["O", 0.6191, 0.7377, 0.7744], ["Hf", 0.0742, 0.1152, 0.8774], ["O", 0.1955, 0.1045, 0.9113], ["O", 0.4794, 0.5076, 0.9574], ["Hf", 0.2794, 0.6952, 0.821], ["O", 0.0353, 0.6923, 0.9095], ["O", 0.8663, 0.3676, 0.9085], ["O", 0.7466, 0.5706, 0.8969], ["O", 0.942, 0.3561, 0.7256], ["O", 0.8439, 0.6963, 0.6735], ["O", 0.6173, 0.3072, 0.8458], ["Hf", 0.943, 0.0838, 0.7689], ["O", 0.2498, 0.3909, 0.7236], ["O", 0.5513, 0.07, 0.7715], ["O", 0.0217, 0.5081, 0.956]]}, "structure_after_r2scan": {"lattice_angstrom": [[9.567, 5.524, 0.0], [-9.567, 5.524, 0.0], [0.0, 0.0, 44.34]], "sites_fractional": [["Ga", 0.9986, 0.4993, 0.6314], ["Ga", 0.1671, 0.8337, 0.6332], ["Ga", 0.0015, 0.0004, 0.6321], ["Ga", 0.1613, 0.3278, 0.6335], ["Ga", 0.3273, 0.6592, 0.6335], ["Ga", 0.3361, 0.174, 0.6347], ["Ga", 0.5001, 0.5019, 0.6348], ["Ga", 0.6648, 0.8317, 0.632], ["Ga", 0.495, 0.9958, 0.6347], ["Ga", 0.6632, 0.3356, 0.6289], ["Ga", 0.8336, 0.667, 0.6324], ["Ga", 0.8304, 0.1649, 0.63], ["N", 0.1655, 0.6668, 0.6183], ["N", 0.3324, 0.0041, 0.6197], ["N", 0.167, 0.1658, 0.6185], ["N", 0.3306, 0.4954, 0.6195], ["N", 0.4955, 0.8286, 0.6191], ["N", 0.4976, 0.3374, 0.6177], ["N", 0.6654, 0.6659, 0.6184], ["N", 0.8331, 0.9988, 0.6182], ["N", 0.6611, 0.1635, 0.6183], ["N", 0.8338, 0.5012, 0.6172], ["N", 0.0023, 0.8352, 0.618], ["N", 0.998, 0.3314, 0.6174], ["Ga", 0.1669, 0.6672, 0.5743], ["Ga", 0.3333, 0.0012, 0.5752], ["Ga", 0.1673, 0.1668, 0.5746], ["Ga", 0.3333, 0.4993, 0.575], ["Ga", 0.499, 0.8327, 0.5748], ["Ga", 0.4985, 0.334, 0.5741], ["Ga", 0.6661, 0.6659, 0.5745], ["Ga", 0.8336, 0.9994, 0.5739], ["Ga", 0.665, 0.1654, 0.574], ["Ga", 0.8341, 0.501, 0.5737], ["Ga", 0.0008, 0.8337, 0.5743], ["Ga", 0.0006, 0.3334, 0.5738], ["N", 0.0, 0.5, 0.5598], ["N", 0.1667, 0.8333, 0.5598], ["N", 0.0, 0.0, 0.5598], ["N", 0.1667, 0.3333, 0.5598], ["N", 0.3333, 0.6667, 0.5598], ["N", 0.3333, 0.1667, 0.5598], ["N", 0.5, 0.5, 0.5598], ["N", 0.6667, 0.8333, 0.5598], ["N", 0.5, 0.0, 0.5598], ["N", 0.6667, 0.3333, 0.5598], ["N", 0.8333, 0.6667, 0.5598], ["N", 0.8333, 0.1667, 0.5598], ["Ga", 0.0, 0.5, 0.5156], ["Ga", 0.1667, 0.8333, 0.5156], ["Ga", 0.0, 0.0, 0.5156], ["Ga", 0.1667, 0.3333, 0.5156], ["Ga", 0.3333, 0.6667, 0.5156], ["Ga", 0.3333, 0.1667, 0.5156], ["Ga", 0.5, 0.5, 0.5156], ["Ga", 0.6667, 0.8333, 0.5156], ["Ga", 0.5, 0.0, 0.5156], ["Ga", 0.6667, 0.3333, 0.5156], ["Ga", 0.8333, 0.6667, 0.5156], ["Ga", 0.8333, 0.1667, 0.5156], ["N", 0.1667, 0.6667, 0.5012], ["N", 0.3333, 1.0, 0.5012], ["N", 0.1667, 0.1667, 0.5012], ["N", 0.3333, 0.5, 0.5012], ["N", 0.5, 0.8333, 0.5012], ["N", 0.5, 0.3333, 0.5012], ["N", 0.6667, 0.6667, 0.5012], ["N", 0.8333, 1.0, 0.5012], ["N", 0.6667, 0.1667, 0.5012], ["N", 0.8333, 0.5, 0.5012], ["N", 0.0, 0.8333, 0.5012], ["N", 1.0, 0.3333, 0.5012], ["Ga", 0.1667, 0.6667, 0.4571], ["Ga", 0.3333, 1.0, 0.4571], ["Ga", 0.1667, 0.1667, 0.4571], ["Ga", 0.3333, 0.5, 0.4571], ["Ga", 0.5, 0.8333, 0.4571], ["Ga", 0.5, 0.3333, 0.4571], ["Ga", 0.6667, 0.6667, 0.4571], ["Ga", 0.8333, 1.0, 0.4571], ["Ga", 0.6667, 0.1667, 0.4571], ["Ga", 0.8333, 0.5, 0.4571], ["Ga", 0.0, 0.8333, 0.4571], ["Ga", 1.0, 0.3333, 0.4571], ["N", 0.0, 0.5, 0.4426], ["N", 0.1667, 0.8333, 0.4426], ["N", 0.0, 0.0, 0.4426], ["N", 0.1667, 0.3333, 0.4426], ["N", 0.3333, 0.6667, 0.4426], ["N", 0.3333, 0.1667, 0.4426], ["N", 0.5, 0.5, 0.4426], ["N", 0.6667, 0.8333, 0.4426], ["N", 0.5, 0.0, 0.4426], ["N", 0.6667, 0.3333, 0.4426], ["N", 0.8333, 0.6667, 0.4426], ["N", 0.8333, 0.1667, 0.4426], ["Ga", 0.0, 0.5, 0.3985], ["Ga", 0.1667, 0.8333, 0.3985], ["Ga", 0.0, 0.0, 0.3985], ["Ga", 0.1667, 0.3333, 0.3985], ["Ga", 0.3333, 0.6667, 0.3985], ["Ga", 0.3333, 0.1667, 0.3985], ["Ga", 0.5, 0.5, 0.3985], ["Ga", 0.6667, 0.8333, 0.3985], ["Ga", 0.5, 0.0, 0.3985], ["Ga", 0.6667, 0.3333, 0.3985], ["Ga", 0.8333, 0.6667, 0.3985], ["Ga", 0.8333, 0.1667, 0.3985], ["N", 0.1667, 0.6667, 0.384], ["N", 0.3333, 1.0, 0.384], ["N", 0.1667, 0.1667, 0.384], ["N", 0.3333, 0.5, 0.384], ["N", 0.5, 0.8333, 0.384], ["N", 0.5, 0.3333, 0.384], ["N", 0.6667, 0.6667, 0.384], ["N", 0.8333, 1.0, 0.384], ["N", 0.6667, 0.1667, 0.384], ["N", 0.8333, 0.5, 0.384], ["N", 0.0, 0.8333, 0.384], ["N", 1.0, 0.3333, 0.384], ["H", 0.3333, 1.0, 0.361], ["H", 0.1667, 0.1667, 0.361], ["H", 0.3333, 0.5, 0.361], ["H", 0.5, 0.8333, 0.361], ["H", 0.6667, 0.6667, 0.361], ["H", 0.6667, 0.1667, 0.361], ["H", 0.8333, 0.5, 0.361], ["H", 0.0, 0.8333, 0.361], ["H", 1.0, 0.3333, 0.361], ["Ga", 0.0037, 0.5021, 0.9985], ["Ga", 0.1673, 0.8327, 0.0021], ["Ga", 0.0007, 0.9978, 0.0003], ["Ga", 0.167, 0.3339, 0.9992], ["Ga", 0.3356, 0.6669, 0.0017], ["Ga", 0.3365, 0.1678, 0.001], ["Ga", 0.4995, 0.5006, 0.9989], ["Ga", 0.6663, 0.8334, 0.0019], ["Ga", 0.5007, 0.0009, 0.0003], ["Ga", 0.6728, 0.3377, 0.9997], ["Ga", 0.8365, 0.6686, 0.9994], ["Ga", 0.836, 0.1655, 0.9986], ["N", 0.1683, 0.6656, 0.0149], ["N", 0.3337, 0.0008, 0.0152], ["N", 0.1672, 0.1664, 0.0138], ["N", 0.3333, 0.4989, 0.0147], ["N", 0.5009, 0.8351, 0.0152], ["N", 0.5047, 0.3369, 0.0141], ["N", 0.6674, 0.6656, 0.014], ["N", 0.8353, 0.9999, 0.0145], ["N", 0.6716, 0.1693, 0.0138], ["N", 0.8382, 0.5023, 0.0141], ["N", 0.0007, 0.8336, 0.0152], ["N", 0.0006, 0.334, 0.0136], ["Ga", 0.1664, 0.6658, 0.0587], ["Ga", 0.3336, 0.0003, 0.0588], ["Ga", 0.1666, 0.1667, 0.0582], ["Ga", 0.3333, 0.4994, 0.0585], ["Ga", 0.5, 0.8339, 0.0589], ["Ga", 0.5012, 0.3345, 0.0582], ["Ga", 0.6667, 0.6659, 0.0582], ["Ga", 0.8339, 0.0006, 0.0585], ["Ga", 0.6679, 0.1674, 0.058], ["Ga", 0.8343, 0.5003, 0.0581], ["Ga", 0.9996, 0.8332, 0.0588], ["Ga", 1.0, 0.3336, 0.0578], ["N", 0.0, 0.5, 0.073], ["N", 0.1667, 0.8333, 0.073], ["N", 0.0, 0.0, 0.073], ["N", 0.1667, 0.3333, 0.073], ["N", 0.3333, 0.6667, 0.073], ["N", 0.3333, 0.1667, 0.073], ["N", 0.5, 0.5, 0.073], ["N", 0.6667, 0.8333, 0.073], ["N", 0.5, 0.0, 0.073], ["N", 0.6667, 0.3333, 0.073], ["N", 0.8333, 0.6667, 0.073], ["N", 0.8333, 0.1667, 0.073], ["Ga", 0.0, 0.5, 0.1171], ["Ga", 0.1667, 0.8333, 0.1171], ["Ga", 0.0, 0.0, 0.1171], ["Ga", 0.1667, 0.3333, 0.1171], ["Ga", 0.3333, 0.6667, 0.1171], ["Ga", 0.3333, 0.1667, 0.1171], ["Ga", 0.5, 0.5, 0.1171], ["Ga", 0.6667, 0.8333, 0.1171], ["Ga", 0.5, 0.0, 0.1171], ["Ga", 0.6667, 0.3333, 0.1171], ["Ga", 0.8333, 0.6667, 0.1171], ["Ga", 0.8333, 0.1667, 0.1171], ["N", 0.1667, 0.6667, 0.1316], ["N", 0.3333, 1.0, 0.1316], ["N", 0.1667, 0.1667, 0.1316], ["N", 0.3333, 0.5, 0.1316], ["N", 0.5, 0.8333, 0.1316], ["N", 0.5, 0.3333, 0.1316], ["N", 0.6667, 0.6667, 0.1316], ["N", 0.8333, 1.0, 0.1316], ["N", 0.6667, 0.1667, 0.1316], ["N", 0.8333, 0.5, 0.1316], ["N", 0.0, 0.8333, 0.1316], ["N", 1.0, 0.3333, 0.1316], ["Ga", 0.1667, 0.6667, 0.1757], ["Ga", 0.3333, 1.0, 0.1757], ["Ga", 0.1667, 0.1667, 0.1757], ["Ga", 0.3333, 0.5, 0.1757], ["Ga", 0.5, 0.8333, 0.1757], ["Ga", 0.5, 0.3333, 0.1757], ["Ga", 0.6667, 0.6667, 0.1757], ["Ga", 0.8333, 1.0, 0.1757], ["Ga", 0.6667, 0.1667, 0.1757], ["Ga", 0.8333, 0.5, 0.1757], ["Ga", 0.0, 0.8333, 0.1757], ["Ga", 1.0, 0.3333, 0.1757], ["N", 0.0, 0.5, 0.1902], ["N", 0.1667, 0.8333, 0.1902], ["N", 0.0, 0.0, 0.1902], ["N", 0.1667, 0.3333, 0.1902], ["N", 0.3333, 0.6667, 0.1902], ["N", 0.3333, 0.1667, 0.1902], ["N", 0.5, 0.5, 0.1902], ["N", 0.6667, 0.8333, 0.1902], ["N", 0.5, 0.0, 0.1902], ["N", 0.6667, 0.3333, 0.1902], ["N", 0.8333, 0.6667, 0.1902], ["N", 0.8333, 0.1667, 0.1902], ["Ga", 0.0, 0.5, 0.2343], ["Ga", 0.1667, 0.8333, 0.2343], ["Ga", 0.0, 0.0, 0.2343], ["Ga", 0.1667, 0.3333, 0.2343], ["Ga", 0.3333, 0.6667, 0.2343], ["Ga", 0.3333, 0.1667, 0.2343], ["Ga", 0.5, 0.5, 0.2343], ["Ga", 0.6667, 0.8333, 0.2343], ["Ga", 0.5, 0.0, 0.2343], ["Ga", 0.6667, 0.3333, 0.2343], ["Ga", 0.8333, 0.6667, 0.2343], ["Ga", 0.8333, 0.1667, 0.2343], ["N", 0.1667, 0.6667, 0.2487], ["N", 0.3333, 1.0, 0.2487], ["N", 0.1667, 0.1667, 0.2487], ["N", 0.3333, 0.5, 0.2487], ["N", 0.5, 0.8333, 0.2487], ["N", 0.5, 0.3333, 0.2487], ["N", 0.6667, 0.6667, 0.2487], ["N", 0.8333, 1.0, 0.2487], ["N", 0.6667, 0.1667, 0.2487], ["N", 0.8333, 0.5, 0.2487], ["N", 0.0, 0.8333, 0.2487], ["N", 1.0, 0.3333, 0.2487], ["H", 0.3333, 1.0, 0.2717], ["H", 0.1667, 0.1667, 0.2717], ["H", 0.3333, 0.5, 0.2717], ["H", 0.5, 0.8333, 0.2717], ["H", 0.6667, 0.6667, 0.2717], ["H", 0.6667, 0.1667, 0.2717], ["H", 0.8333, 0.5, 0.2717], ["H", 0.0, 0.8333, 0.2717], ["H", 1.0, 0.3333, 0.2717], ["O", 0.6757, 0.8066, 0.9041], ["Mg", 0.5372, 0.4186, 0.874], ["Hf", 0.8113, 0.3185, 0.6922], ["Hf", 0.0917, 0.9031, 0.9275], ["Hf", 0.1393, 0.456, 0.7048], ["O", 0.8114, 0.8278, 0.7193], ["O", 0.1566, 0.8165, 0.9609], ["O", 0.1651, 0.0036, 0.7256], ["O", 0.003, 0.1194, 0.7272], ["O", 0.7243, 0.999, 0.7917], ["O", 0.6599, 0.8337, 0.96], ["O", 0.9263, 0.7416, 0.8435], ["O", 0.1194, 0.5783, 0.7936], ["O", 0.4775, 0.3053, 0.91], ["O", 0.4998, 0.0233, 0.9601], ["Hf", 0.1013, 0.7016, 0.7623], ["O", 0.5193, 0.5231, 0.677], ["O", 0.7312, 0.3315, 0.795], ["Hf", 0.828, 0.9669, 0.9327], ["O", 0.2494, 0.8114, 0.8515], ["O", 0.6454, 0.5493, 0.7266], ["O", 0.1687, 0.888, 0.7867], ["O", 0.3897, 0.6162, 0.8422], ["Hf", 0.5227, 0.182, 0.9363], ["Hf", 0.5525, 0.893, 0.7595], ["O", 0.354, 0.2249, 0.6754], ["O", 0.1015, 0.1175, 0.7908], ["O", 0.9409, 0.2603, 0.7842], ["O", 0.3915, 0.2344, 0.7335], ["Hf", 0.8376, 0.5292, 0.9285], ["Hf", 0.3242, 0.8028, 0.6994], ["O", 0.1039, 0.2893, 0.8413], ["O", 0.1638, 0.0602, 0.8444], ["Hf", 0.7251, 0.9953, 0.835], ["O", 0.6836, 0.3487, 0.9568], ["O", 0.4358, 0.763, 0.7928], ["Hf", 0.9811, 0.3684, 0.8238], ["O", 0.861, 0.1528, 0.9571], ["Hf", 0.2086, 0.6967, 0.9311], ["O", 0.3204, 0.8776, 0.7419], ["Hf", 0.269, 0.262, 0.8171], ["O", 0.911, 0.6348, 0.7866], ["Hf", 0.7891, 0.6919, 0.7589], ["O", 0.5374, 0.0044, 0.8401], ["O", 0.9037, 0.1239, 0.9022], ["Mg", 0.7923, 0.2765, 0.7582], ["Hf", 0.2566, 0.4658, 0.8716], ["O", 0.651, 0.5519, 0.7881], ["Hf", 0.2048, 0.2006, 0.7073], ["O", 0.7413, 0.0384, 0.7358], ["Hf", 0.0039, 0.3252, 0.9277], ["O", 0.4143, 0.5148, 0.9033], ["O", 0.3635, 0.4448, 0.7975], ["Hf", 0.5302, 0.6285, 0.8061], ["O", 0.1334, 0.3026, 0.6744], ["O", 0.8463, 0.6631, 0.9585], ["O", 0.8886, 0.8797, 0.7824], ["O", 0.4842, 0.7799, 0.7198], ["Hf", 0.3205, 0.3186, 0.9299], ["O", 0.9387, 0.8987, 0.8997], ["O", 0.3449, 0.3427, 0.8574], ["O", 0.8983, 0.9781, 0.8463], ["Hf", 0.5575, 0.1706, 0.8131], ["Hf", 0.3228, 0.0521, 0.7582], ["O", 0.9848, 0.9686, 0.958], ["Hf", 0.4136, 0.9266, 0.8816], ["O", 0.6802, 0.8421, 0.6738], ["O", 0.3449, 0.6783, 0.9596], ["O", 0.1662, 0.6283, 0.7268], ["O", 0.1339, 0.5332, 0.8502], ["Hf", 0.5473, 0.3629, 0.7054], ["O", 0.4033, 0.7693, 0.9051], ["Mg", 0.0374, 0.6516, 0.8645], ["O", 0.2722, 0.9108, 0.9104], ["Hf", 0.7617, 0.5092, 0.8197], ["O", 0.6817, 0.3088, 0.7257], ["O", 0.1643, 0.3289, 0.9576], ["O", 0.808, 0.151, 0.6727], ["O", 0.1626, 0.8229, 0.6759], ["Mg", 0.7353, 0.2765, 0.8741], ["Hf", 0.8352, 0.0124, 0.6991], ["O", 0.1581, 0.5213, 0.908], ["O", 0.663, 0.3476, 0.6703], ["O", 0.5677, 0.1128, 0.8972], ["Hf", 0.7666, 0.7479, 0.8697], ["O", 0.9621, 0.7086, 0.7335], ["Hf", 0.5988, 0.6888, 0.7065], ["O", 0.891, 0.4731, 0.8452], ["O", 0.1531, 0.2991, 0.9011], ["O", 0.8168, 0.2044, 0.8442], ["O", 0.4611, 0.9584, 0.6747], ["O", 0.2895, 0.6287, 0.675], ["Hf", 0.0036, 0.8323, 0.6977], ["O", 0.3561, 0.1881, 0.9595], ["O", 0.646, 0.792, 0.8394], ["O", 0.0043, 0.0049, 0.6752], ["Hf", 0.502, 0.6812, 0.932], ["O", 0.984, 0.467, 0.6725], ["O", 0.6361, 0.5695, 0.8433], ["Hf", 0.0324, 0.9149, 0.8153], ["O", 0.3846, 0.1725, 0.7995], ["O", 0.6176, 0.7373, 0.7621], ["Hf", 0.0634, 0.1103, 0.8773], ["O", 0.1854, 0.1008, 0.9115], ["O", 0.4735, 0.5063, 0.9575], ["Hf", 0.2783, 0.6898, 0.8229], ["O", 0.0275, 0.6898, 0.909], ["O", 0.8571, 0.3662, 0.9087], ["O", 0.7403, 0.5746, 0.8958], ["O", 0.9448, 0.3477, 0.7251], ["O", 0.8574, 0.6896, 0.6725], ["O", 0.6079, 0.314, 0.8463], ["Hf", 0.9246, 0.0815, 0.7692], ["O", 0.2487, 0.3836, 0.7254], ["O", 0.5208, 0.0646, 0.7719], ["O", 0.0166, 0.5066, 0.9561]]}, "definitions": "The barrier for holes is the channel's valence edge less the insulator's, and that for electrons is the insulator's conduction edge less the channel's. By our own rule, the glass's valence edge passes over one filled level for every 20 anions, which in oxides usually puts it 0.2 to 0.7 eV under the highest, and with nitrogen can put it further. Its conduction edge passes over up to as many empty levels that are spread over fewer than ten atoms.", "run_times": ["r²SCAN and HSE06 on the channel's crystal (4 atoms): 11 s on 16 vCPUs (Intel Xeon).", "melt, quench and vibrations of the glass with PET-MAD, 6 runs (104 atoms): 1,799 to 2,653 s each on 4 vCPUs (AMD EPYC).", "r²SCAN relaxation of the glass in the DFT code, 6 runs (104 atoms): 200 to 712 s each on 16 vCPUs (AMD EPYC).", "levels of the glass in the DFT code, once with HSE06 and twice with dielectric-dependent PBE0, 6 runs (104 atoms): 451 to 629 s each on 16 vCPUs (AMD EPYC).", "melt and quench of the insulator on the channel with PET-MAD, 10 runs (284 atoms): 1,389 to 2,737 s each on 16 vCPUs (AMD EPYC).", "r²SCAN relaxation of the stack in the DFT code, 10 runs (374 atoms): 408 to 1,107 s each on 16 vCPUs (AMD EPYC, Intel Xeon)."]}